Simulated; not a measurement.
{"material": "amorphous Ta₀.₇Dy₀.₃O₂.₂ on GaN", "family": "amorphous insulators on GaN and silicon carbide", "design": {"channel": "GaN", "host": "Ta", "guest": "Dy", "share": 0.3, "nitrogen": 0}, "what": "one periodic stack of amorphous Ta₀.₇Dy₀.₃O₂.₂ and GaN(0001), with two interfaces", "formula": "Dy9Ga120Ta21H18N120O75", "method": "Quenched from the melt with the learned potential PET-MAD, and partly relaxed in r²SCAN (our DFT code) with the channel's inner planes held. The barriers use this stack's line-up, HSE06 edges for the channel, and dielectric-dependent PBE0 edges for the vibrating glass. The channel is two mirrored halves, whose backs are capped with hydrogen and face each other across a gap.", "check_against_measurements": {"summary": "Barriers for holes were compared with 18 photoemission values from three groups, mostly of simple oxides on GaN. A change of insulator within one group's values was 0.63 eV off, against 1.03 eV for predicting no change, but among the metal oxides alone it was hardly better than predicting no change. Barriers for electrons failed the same check (1.6 eV off, no better than no change), and oxynitrides, the interface's own dipole and the other properties are unchecked.", "properties": {"barrier for holes": {"bar": "missed, with an error in a change of 0.63 eV, where 0.5 was allowed and predicting no change gives 1.03", "least_change_taken_as_resolved": "0.65 eV"}}, "failed": {"barrier for electrons": "an error in a change of 1.63 eV, against a bar of 0.50 and 1.60 for predicting no change"}}, "caveats": ["The learned potential treated Dy as Y. DFT has Dy with its 4f shell in the core, so the edges leave out any 4f levels.", "The hybrid's gaps of these glasses can miss those of real films by about 2 eV either way. Silica's is 9.9 eV against a measured 8.9 (Afanas'ev and Stesmans, 2000), and MgO's barriers on GaN are 2.3 eV for holes and 0.1 for electrons, against a measured 1.2 and 2.8 (Supardan and colleagues, 2019)."], "caution": "Some of these results are doubtful; see the notes after them.", "against_photoemission": "This very pair wasn't compared. In the check's Ta₂O₅ on GaN, the insulator's conduction edge over the channel's valence edge is 0.78 eV above one group's measured value, and the barrier for holes is 0.44 eV above one group's measured value. This design may miss by another amount.", "quench_ps": 13.8, "barriers_ev": {"electrons": 1.563, "holes": 1.118}, "r2scan_gap_at_one_k_point_ev": 2.31, "largest_force_left_ev_angstrom": 0.099, "structure_from_learned_potential": {"lattice_angstrom": [[9.567, 5.524, 0.0], [-9.567, 5.524, 0.0], [0.0, 0.0, 46.359]], "sites_fractional": [["Ga", 0.0014, 0.5037, 0.6052], ["Ga", 0.1662, 0.8341, 0.605], ["Ga", 0.9995, 0.0042, 0.6041], ["Ga", 0.1681, 0.3387, 0.6045], ["Ga", 0.3324, 0.6691, 0.6055], ["Ga", 0.3349, 0.1715, 0.6034], ["Ga", 0.4981, 0.5025, 0.6049], ["Ga", 0.6649, 0.8348, 0.6029], ["Ga", 0.499, 0.0064, 0.6044], ["Ga", 0.6668, 0.3366, 0.6056], ["Ga", 0.8307, 0.6716, 0.6077], ["Ga", 0.8355, 0.1718, 0.6038], ["N", 0.1667, 0.6681, 0.5908], ["N", 0.3304, 0.0016, 0.5908], ["N", 0.1664, 0.1703, 0.5916], ["N", 0.333, 0.5041, 0.5906], ["N", 0.4979, 0.8376, 0.5914], ["N", 0.5024, 0.3386, 0.5907], ["N", 0.6664, 0.6675, 0.5911], ["N", 0.8328, 0.0035, 0.5905], ["N", 0.6679, 0.171, 0.5911], ["N", 0.8339, 0.5061, 0.5931], ["N", 0.9983, 0.8349, 0.5921], ["N", 0.0019, 0.3387, 0.5903], ["Ga", 0.1668, 0.6664, 0.5492], ["Ga", 0.3327, 0.9996, 0.549], ["Ga", 0.1666, 0.1673, 0.5491], ["Ga", 0.3334, 0.5008, 0.5491], ["Ga", 0.4991, 0.8335, 0.5492], ["Ga", 0.5009, 0.3346, 0.549], ["Ga", 0.6669, 0.6661, 0.5492], ["Ga", 0.8334, 0.0007, 0.5487], ["Ga", 0.6669, 0.1674, 0.5491], ["Ga", 0.8335, 0.5012, 0.5501], ["Ga", 0.9994, 0.8327, 0.5497], ["Ga", 0.0006, 0.3345, 0.5489], ["N", 0.0, 0.5, 0.5354], ["N", 0.1667, 0.8333, 0.5354], ["N", 0.0, 0.0, 0.5354], ["N", 0.1667, 0.3333, 0.5354], ["N", 0.3333, 0.6667, 0.5354], ["N", 0.3333, 0.1667, 0.5354], ["N", 0.5, 0.5, 0.5354], ["N", 0.6667, 0.8333, 0.5354], ["N", 0.5, 0.0, 0.5354], ["N", 0.6667, 0.3333, 0.5354], ["N", 0.8333, 0.6667, 0.5354], ["N", 0.8333, 0.1667, 0.5354], ["Ga", 0.0, 0.5, 0.4932], ["Ga", 0.1667, 0.8333, 0.4932], ["Ga", 0.0, 0.0, 0.4932], ["Ga", 0.1667, 0.3333, 0.4932], ["Ga", 0.3333, 0.6667, 0.4932], ["Ga", 0.3333, 0.1667, 0.4932], ["Ga", 0.5, 0.5, 0.4932], ["Ga", 0.6667, 0.8333, 0.4932], ["Ga", 0.5, 0.0, 0.4932], ["Ga", 0.6667, 0.3333, 0.4932], ["Ga", 0.8333, 0.6667, 0.4932], ["Ga", 0.8333, 0.1667, 0.4932], ["N", 0.1667, 0.6667, 0.4794], ["N", 0.3333, 1.0, 0.4794], ["N", 0.1667, 0.1667, 0.4794], ["N", 0.3333, 0.5, 0.4794], ["N", 0.5, 0.8333, 0.4794], ["N", 0.5, 0.3333, 0.4794], ["N", 0.6667, 0.6667, 0.4794], ["N", 0.8333, 1.0, 0.4794], ["N", 0.6667, 0.1667, 0.4794], ["N", 0.8333, 0.5, 0.4794], ["N", 0.0, 0.8333, 0.4794], ["N", 1.0, 0.3333, 0.4794], ["Ga", 0.1667, 0.6667, 0.4372], ["Ga", 0.3333, 1.0, 0.4372], ["Ga", 0.1667, 0.1667, 0.4372], ["Ga", 0.3333, 0.5, 0.4372], ["Ga", 0.5, 0.8333, 0.4372], ["Ga", 0.5, 0.3333, 0.4372], ["Ga", 0.6667, 0.6667, 0.4372], ["Ga", 0.8333, 1.0, 0.4372], ["Ga", 0.6667, 0.1667, 0.4372], ["Ga", 0.8333, 0.5, 0.4372], ["Ga", 0.0, 0.8333, 0.4372], ["Ga", 1.0, 0.3333, 0.4372], ["N", 0.0, 0.5, 0.4233], ["N", 0.1667, 0.8333, 0.4233], ["N", 0.0, 0.0, 0.4233], ["N", 0.1667, 0.3333, 0.4233], ["N", 0.3333, 0.6667, 0.4233], ["N", 0.3333, 0.1667, 0.4233], ["N", 0.5, 0.5, 0.4233], ["N", 0.6667, 0.8333, 0.4233], ["N", 0.5, 0.0, 0.4233], ["N", 0.6667, 0.3333, 0.4233], ["N", 0.8333, 0.6667, 0.4233], ["N", 0.8333, 0.1667, 0.4233], ["Ga", 0.0, 0.5, 0.3811], ["Ga", 0.1667, 0.8333, 0.3811], ["Ga", 0.0, 0.0, 0.3811], ["Ga", 0.1667, 0.3333, 0.3811], ["Ga", 0.3333, 0.6667, 0.3811], ["Ga", 0.3333, 0.1667, 0.3811], ["Ga", 0.5, 0.5, 0.3811], ["Ga", 0.6667, 0.8333, 0.3811], ["Ga", 0.5, 0.0, 0.3811], ["Ga", 0.6667, 0.3333, 0.3811], ["Ga", 0.8333, 0.6667, 0.3811], ["Ga", 0.8333, 0.1667, 0.3811], ["N", 0.1667, 0.6667, 0.3673], ["N", 0.3333, 1.0, 0.3673], ["N", 0.1667, 0.1667, 0.3673], ["N", 0.3333, 0.5, 0.3673], ["N", 0.5, 0.8333, 0.3673], ["N", 0.5, 0.3333, 0.3673], ["N", 0.6667, 0.6667, 0.3673], ["N", 0.8333, 1.0, 0.3673], ["N", 0.6667, 0.1667, 0.3673], ["N", 0.8333, 0.5, 0.3673], ["N", 0.0, 0.8333, 0.3673], ["N", 1.0, 0.3333, 0.3673], ["H", 0.3333, 1.0, 0.3453], ["H", 0.1667, 0.1667, 0.3453], ["H", 0.3333, 0.5, 0.3453], ["H", 0.5, 0.8333, 0.3453], ["H", 0.6667, 0.6667, 0.3453], ["H", 0.6667, 0.1667, 0.3453], ["H", 0.8333, 0.5, 0.3453], ["H", 0.0, 0.8333, 0.3453], ["H", 1.0, 0.3333, 0.3453], ["Ga", 0.9907, 0.5001, 0.9944], ["Ga", 0.1693, 0.836, 0.0004], ["Ga", 0.0103, 0.0105, 0.0007], ["Ga", 0.1742, 0.3354, 0.9976], ["Ga", 0.3354, 0.6684, 0.001], ["Ga", 0.3367, 0.1693, 0.002], ["Ga", 0.511, 0.5036, 0.9979], ["Ga", 0.6722, 0.8372, 0.9972], ["Ga", 0.5016, 0.0012, 0.0064], ["Ga", 0.6671, 0.3339, 0.0054], ["Ga", 0.8392, 0.6771, 0.0009], ["Ga", 0.8364, 0.1684, 0.999], ["N", 0.1639, 0.6639, 0.012], ["N", 0.3332, 0.0008, 0.0156], ["N", 0.1726, 0.1744, 0.0152], ["N", 0.3398, 0.5032, 0.0119], ["N", 0.5033, 0.8327, 0.0143], ["N", 0.5003, 0.3366, 0.0151], ["N", 0.6694, 0.6718, 0.0138], ["N", 0.8386, 0.0047, 0.0131], ["N", 0.6723, 0.1677, 0.0158], ["N", 0.8336, 0.5053, 0.0145], ["N", 0.0079, 0.8417, 0.0141], ["N", 0.0047, 0.3381, 0.0104], ["Ga", 0.1652, 0.6653, 0.055], ["Ga", 0.3319, 0.9999, 0.0571], ["Ga", 0.1669, 0.168, 0.0564], ["Ga", 0.3344, 0.4995, 0.055], ["Ga", 0.5011, 0.8316, 0.0564], ["Ga", 0.4993, 0.3344, 0.0567], ["Ga", 0.6666, 0.6672, 0.0555], ["Ga", 0.8335, 0.0003, 0.0553], ["Ga", 0.6688, 0.1671, 0.0574], ["Ga", 0.8351, 0.502, 0.0561], ["Ga", 0.001, 0.8346, 0.0561], ["Ga", 0.0012, 0.3347, 0.0542], ["N", 0.0, 0.5, 0.0698], ["N", 0.1667, 0.8333, 0.0698], ["N", 0.0, 0.0, 0.0698], ["N", 0.1667, 0.3333, 0.0698], ["N", 0.3333, 0.6667, 0.0698], ["N", 0.3333, 0.1667, 0.0698], ["N", 0.5, 0.5, 0.0698], ["N", 0.6667, 0.8333, 0.0698], ["N", 0.5, 0.0, 0.0698], ["N", 0.6667, 0.3333, 0.0698], ["N", 0.8333, 0.6667, 0.0698], ["N", 0.8333, 0.1667, 0.0698], ["Ga", 0.0, 0.5, 0.112], ["Ga", 0.1667, 0.8333, 0.112], ["Ga", 0.0, 0.0, 0.112], ["Ga", 0.1667, 0.3333, 0.112], ["Ga", 0.3333, 0.6667, 0.112], ["Ga", 0.3333, 0.1667, 0.112], ["Ga", 0.5, 0.5, 0.112], ["Ga", 0.6667, 0.8333, 0.112], ["Ga", 0.5, 0.0, 0.112], ["Ga", 0.6667, 0.3333, 0.112], ["Ga", 0.8333, 0.6667, 0.112], ["Ga", 0.8333, 0.1667, 0.112], ["N", 0.1667, 0.6667, 0.1259], ["N", 0.3333, 1.0, 0.1259], ["N", 0.1667, 0.1667, 0.1259], ["N", 0.3333, 0.5, 0.1259], ["N", 0.5, 0.8333, 0.1259], ["N", 0.5, 0.3333, 0.1259], ["N", 0.6667, 0.6667, 0.1259], ["N", 0.8333, 1.0, 0.1259], ["N", 0.6667, 0.1667, 0.1259], ["N", 0.8333, 0.5, 0.1259], ["N", 0.0, 0.8333, 0.1259], ["N", 1.0, 0.3333, 0.1259], ["Ga", 0.1667, 0.6667, 0.1681], ["Ga", 0.3333, 1.0, 0.1681], ["Ga", 0.1667, 0.1667, 0.1681], ["Ga", 0.3333, 0.5, 0.1681], ["Ga", 0.5, 0.8333, 0.1681], ["Ga", 0.5, 0.3333, 0.1681], ["Ga", 0.6667, 0.6667, 0.1681], ["Ga", 0.8333, 1.0, 0.1681], ["Ga", 0.6667, 0.1667, 0.1681], ["Ga", 0.8333, 0.5, 0.1681], ["Ga", 0.0, 0.8333, 0.1681], ["Ga", 1.0, 0.3333, 0.1681], ["N", 0.0, 0.5, 0.1819], ["N", 0.1667, 0.8333, 0.1819], ["N", 0.0, 0.0, 0.1819], ["N", 0.1667, 0.3333, 0.1819], ["N", 0.3333, 0.6667, 0.1819], ["N", 0.3333, 0.1667, 0.1819], ["N", 0.5, 0.5, 0.1819], ["N", 0.6667, 0.8333, 0.1819], ["N", 0.5, 0.0, 0.1819], ["N", 0.6667, 0.3333, 0.1819], ["N", 0.8333, 0.6667, 0.1819], ["N", 0.8333, 0.1667, 0.1819], ["Ga", 0.0, 0.5, 0.2241], ["Ga", 0.1667, 0.8333, 0.2241], ["Ga", 0.0, 0.0, 0.2241], ["Ga", 0.1667, 0.3333, 0.2241], ["Ga", 0.3333, 0.6667, 0.2241], ["Ga", 0.3333, 0.1667, 0.2241], ["Ga", 0.5, 0.5, 0.2241], ["Ga", 0.6667, 0.8333, 0.2241], ["Ga", 0.5, 0.0, 0.2241], ["Ga", 0.6667, 0.3333, 0.2241], ["Ga", 0.8333, 0.6667, 0.2241], ["Ga", 0.8333, 0.1667, 0.2241], ["N", 0.1667, 0.6667, 0.2379], ["N", 0.3333, 1.0, 0.2379], ["N", 0.1667, 0.1667, 0.2379], ["N", 0.3333, 0.5, 0.2379], ["N", 0.5, 0.8333, 0.2379], ["N", 0.5, 0.3333, 0.2379], ["N", 0.6667, 0.6667, 0.2379], ["N", 0.8333, 1.0, 0.2379], ["N", 0.6667, 0.1667, 0.2379], ["N", 0.8333, 0.5, 0.2379], ["N", 0.0, 0.8333, 0.2379], ["N", 1.0, 0.3333, 0.2379], ["H", 0.3333, 1.0, 0.2599], ["H", 0.1667, 0.1667, 0.2599], ["H", 0.3333, 0.5, 0.2599], ["H", 0.5, 0.8333, 0.2599], ["H", 0.6667, 0.6667, 0.2599], ["H", 0.6667, 0.1667, 0.2599], ["H", 0.8333, 0.5, 0.2599], ["H", 0.0, 0.8333, 0.2599], ["H", 1.0, 0.3333, 0.2599], ["O", 0.9342, 0.1712, 0.8661], ["Ta", 0.0112, 0.3372, 0.6674], ["Ta", 0.641, 0.1601, 0.9438], ["O", 0.1796, 0.1851, 0.855], ["Dy", 0.7855, 0.4963, 0.6827], ["Dy", 0.6228, 0.1252, 0.7737], ["O", 0.8556, 0.7062, 0.9619], ["Dy", 0.4856, 0.5723, 0.7875], ["O", 0.3488, 0.1342, 0.9095], ["O", 0.6295, 0.7958, 0.7932], ["O", 0.1949, 0.8861, 0.7395], ["Ta", 0.1589, 0.6799, 0.6718], ["O", 0.2795, 0.3283, 0.9072], ["O", 0.6519, 0.2799, 0.9124], ["O", 0.0636, 0.0531, 0.9081], ["O", 0.0109, 0.6466, 0.6935], ["O", 0.7181, 0.348, 0.7766], ["O", 0.8396, 0.3256, 0.6907], ["O", 0.1721, 0.509, 0.6868], ["O", 0.6581, 0.3306, 0.6455], ["Ta", 0.2472, 0.5692, 0.8347], ["O", 0.539, 0.5064, 0.9581], ["O", 0.3873, 0.7345, 0.8489], ["O", 0.2182, 0.1699, 0.7384], ["O", 0.7057, 0.6113, 0.7859], ["O", 0.5729, 0.0687, 0.6976], ["O", 0.3333, 0.673, 0.6458], ["O", 0.1928, 0.4399, 0.8649], ["O", 0.5355, 0.7616, 0.9012], ["Dy", 0.8647, 0.8745, 0.9356], ["O", 0.8192, 0.8952, 0.8877], ["O", 0.4668, 0.1584, 0.7447], ["Dy", 0.2174, 0.741, 0.7709], ["O", 0.1031, 0.6176, 0.8396], ["O", 0.4931, 0.0021, 0.9658], ["O", 0.8746, 0.2051, 0.6424], ["O", 0.7701, 0.1284, 0.7435], ["O", 0.6383, 0.9516, 0.859], ["Ta", 0.6641, 0.7049, 0.8804], ["O", 0.5038, 0.0277, 0.6441], ["Ta", 0.4923, 0.1768, 0.8836], ["O", 0.3738, 0.4757, 0.8287], ["O", 0.9136, 0.8955, 0.7724], ["O", 0.743, 0.9603, 0.6889], ["O", 0.2924, 0.774, 0.9045], ["O", 0.1607, 0.8025, 0.6437], ["O", 0.692, 0.8559, 0.9587], ["O", 0.7579, 0.6472, 0.9053], ["O", 0.3524, 0.6906, 0.9587], ["O", 0.4711, 0.5046, 0.6436], ["Ta", 0.7668, 0.133, 0.8476], ["O", 0.4847, 0.5292, 0.8858], ["O", 0.0783, 0.9022, 0.862], ["Ta", 0.2089, 0.1729, 0.9363], ["O", 0.364, 0.1848, 0.6422], ["O", 0.4421, 0.91, 0.7543], ["Ta", 0.0003, 0.0332, 0.8674], ["O", 0.9777, 0.2026, 0.6965], ["Ta", 0.8023, 0.5314, 0.7658], ["Ta", 0.4927, 0.1799, 0.6663], ["O", 0.3247, 0.1537, 0.9628], ["Dy", 0.5198, 0.8602, 0.6714], ["O", 0.4788, 0.6645, 0.6925], ["Dy", 0.0459, 0.9626, 0.7358], ["Ta", 0.4653, 0.8666, 0.88], ["O", 0.6344, 0.2979, 0.966], ["O", 0.6776, 0.2246, 0.8604], ["Ta", 0.3761, 0.979, 0.7237], ["O", 0.9252, 0.727, 0.8165], ["O", 0.797, 0.1656, 0.9584], ["Ta", 0.3551, 0.5108, 0.6723], ["O", 0.7672, 0.5387, 0.7279], ["O", 0.6665, 0.8321, 0.6423], ["O", 0.4157, 0.0003, 0.8643], ["O", 0.558, 0.3285, 0.6953], ["O", 0.2222, 0.8694, 0.8066], ["O", 0.4615, 0.297, 0.861], ["O", 0.2155, 0.3335, 0.9581], ["Ta", 0.8336, 0.8612, 0.6655], ["O", 0.0412, 0.0429, 0.9613], ["Ta", 0.088, 0.7842, 0.8345], ["Ta", 0.3263, 0.3649, 0.8653], ["O", 0.9094, 0.8555, 0.7002], ["Ta", 0.3491, 0.8441, 0.9419], ["Ta", 0.3991, 0.2865, 0.7264], ["O", 0.5228, 0.0037, 0.9147], ["Ta", 0.7986, 0.8113, 0.8038], ["O", 0.9959, 0.6105, 0.7688], ["O", 0.9783, 0.9918, 0.644], ["O", 0.2778, 0.5949, 0.7936], ["O", 0.814, 0.6871, 0.6488], ["O", 0.3388, 0.0877, 0.695], ["O", 0.4583, 0.4271, 0.7532], ["Dy", 0.7582, 0.5065, 0.9405], ["O", 0.0095, 0.5041, 0.6458], ["O", 0.8988, 0.9619, 0.8313], ["O", 0.2016, 0.8408, 0.9598], ["O", 0.6893, 0.6928, 0.8421], ["Dy", 0.4003, 0.5328, 0.9313], ["O", 0.338, 0.3692, 0.6966], ["O", 0.3183, 0.8173, 0.6953], ["Ta", 0.7783, 0.1363, 0.7048], ["O", 0.1691, 0.3567, 0.6446], ["O", 0.9309, 0.4919, 0.9579], ["O", 0.7592, 0.1358, 0.8085]]}, "structure_after_r2scan": {"lattice_angstrom": [[9.567, 5.524, 0.0], [-9.567, 5.524, 0.0], [0.0, 0.0, 46.359]], "sites_fractional": [["Ga", 0.0007, 0.5004, 0.6052], ["Ga", 0.1654, 0.831, 0.6052], ["Ga", 0.9984, 0.0002, 0.6045], ["Ga", 0.1671, 0.3355, 0.6044], ["Ga", 0.3314, 0.6656, 0.6055], ["Ga", 0.3343, 0.1682, 0.6037], ["Ga", 0.4972, 0.4996, 0.6049], ["Ga", 0.6644, 0.8316, 0.6029], ["Ga", 0.4984, 0.0027, 0.6044], ["Ga", 0.6654, 0.3331, 0.606], ["Ga", 0.8295, 0.6672, 0.6074], ["Ga", 0.8345, 0.1686, 0.6038], ["N", 0.166, 0.6653, 0.5909], ["N", 0.33, 0.9986, 0.591], ["N", 0.1656, 0.167, 0.5919], ["N", 0.3322, 0.5012, 0.5907], ["N", 0.4974, 0.8343, 0.5915], ["N", 0.5014, 0.3355, 0.5909], ["N", 0.6655, 0.6644, 0.591], ["N", 0.8325, 0.0006, 0.5907], ["N", 0.6671, 0.1684, 0.5912], ["N", 0.8329, 0.5021, 0.5931], ["N", 0.9976, 0.8316, 0.5922], ["N", 0.0013, 0.3358, 0.5904], ["Ga", 0.1668, 0.6662, 0.5493], ["Ga", 0.3326, 0.9994, 0.5491], ["Ga", 0.1665, 0.1669, 0.5493], ["Ga", 0.3333, 0.5005, 0.5491], ["Ga", 0.499, 0.8332, 0.5493], ["Ga", 0.5008, 0.3342, 0.5492], ["Ga", 0.6668, 0.6657, 0.5492], ["Ga", 0.8334, 0.0004, 0.5489], ["Ga", 0.6668, 0.1672, 0.5492], ["Ga", 0.8332, 0.5006, 0.5501], ["Ga", 0.9993, 0.8324, 0.5498], ["Ga", 0.0006, 0.3342, 0.5489], ["N", 0.0, 0.5, 0.5354], ["N", 0.1667, 0.8333, 0.5354], ["N", 0.0, 0.0, 0.5354], ["N", 0.1667, 0.3333, 0.5354], ["N", 0.3333, 0.6667, 0.5354], ["N", 0.3333, 0.1667, 0.5354], ["N", 0.5, 0.5, 0.5354], ["N", 0.6667, 0.8333, 0.5354], ["N", 0.5, 0.0, 0.5354], ["N", 0.6667, 0.3333, 0.5354], ["N", 0.8333, 0.6667, 0.5354], ["N", 0.8333, 0.1667, 0.5354], ["Ga", 0.0, 0.5, 0.4932], ["Ga", 0.1667, 0.8333, 0.4932], ["Ga", 0.0, 0.0, 0.4932], ["Ga", 0.1667, 0.3333, 0.4932], ["Ga", 0.3333, 0.6667, 0.4932], ["Ga", 0.3333, 0.1667, 0.4932], ["Ga", 0.5, 0.5, 0.4932], ["Ga", 0.6667, 0.8333, 0.4932], ["Ga", 0.5, 0.0, 0.4932], ["Ga", 0.6667, 0.3333, 0.4932], ["Ga", 0.8333, 0.6667, 0.4932], ["Ga", 0.8333, 0.1667, 0.4932], ["N", 0.1667, 0.6667, 0.4794], ["N", 0.3333, 1.0, 0.4794], ["N", 0.1667, 0.1667, 0.4794], ["N", 0.3333, 0.5, 0.4794], ["N", 0.5, 0.8333, 0.4794], ["N", 0.5, 0.3333, 0.4794], ["N", 0.6667, 0.6667, 0.4794], ["N", 0.8333, 1.0, 0.4794], ["N", 0.6667, 0.1667, 0.4794], ["N", 0.8333, 0.5, 0.4794], ["N", 0.0, 0.8333, 0.4794], ["N", 1.0, 0.3333, 0.4794], ["Ga", 0.1667, 0.6667, 0.4372], ["Ga", 0.3333, 1.0, 0.4372], ["Ga", 0.1667, 0.1667, 0.4372], ["Ga", 0.3333, 0.5, 0.4372], ["Ga", 0.5, 0.8333, 0.4372], ["Ga", 0.5, 0.3333, 0.4372], ["Ga", 0.6667, 0.6667, 0.4372], ["Ga", 0.8333, 1.0, 0.4372], ["Ga", 0.6667, 0.1667, 0.4372], ["Ga", 0.8333, 0.5, 0.4372], ["Ga", 0.0, 0.8333, 0.4372], ["Ga", 1.0, 0.3333, 0.4372], ["N", 0.0, 0.5, 0.4233], ["N", 0.1667, 0.8333, 0.4233], ["N", 0.0, 0.0, 0.4233], ["N", 0.1667, 0.3333, 0.4233], ["N", 0.3333, 0.6667, 0.4233], ["N", 0.3333, 0.1667, 0.4233], ["N", 0.5, 0.5, 0.4233], ["N", 0.6667, 0.8333, 0.4233], ["N", 0.5, 0.0, 0.4233], ["N", 0.6667, 0.3333, 0.4233], ["N", 0.8333, 0.6667, 0.4233], ["N", 0.8333, 0.1667, 0.4233], ["Ga", 0.0, 0.5, 0.3811], ["Ga", 0.1667, 0.8333, 0.3811], ["Ga", 0.0, 0.0, 0.3811], ["Ga", 0.1667, 0.3333, 0.3811], ["Ga", 0.3333, 0.6667, 0.3811], ["Ga", 0.3333, 0.1667, 0.3811], ["Ga", 0.5, 0.5, 0.3811], ["Ga", 0.6667, 0.8333, 0.3811], ["Ga", 0.5, 0.0, 0.3811], ["Ga", 0.6667, 0.3333, 0.3811], ["Ga", 0.8333, 0.6667, 0.3811], ["Ga", 0.8333, 0.1667, 0.3811], ["N", 0.1667, 0.6667, 0.3673], ["N", 0.3333, 1.0, 0.3673], ["N", 0.1667, 0.1667, 0.3673], ["N", 0.3333, 0.5, 0.3673], ["N", 0.5, 0.8333, 0.3673], ["N", 0.5, 0.3333, 0.3673], ["N", 0.6667, 0.6667, 0.3673], ["N", 0.8333, 1.0, 0.3673], ["N", 0.6667, 0.1667, 0.3673], ["N", 0.8333, 0.5, 0.3673], ["N", 0.0, 0.8333, 0.3673], ["N", 1.0, 0.3333, 0.3673], ["H", 0.3333, 1.0, 0.3453], ["H", 0.1667, 0.1667, 0.3453], ["H", 0.3333, 0.5, 0.3453], ["H", 0.5, 0.8333, 0.3453], ["H", 0.6667, 0.6667, 0.3453], ["H", 0.6667, 0.1667, 0.3453], ["H", 0.8333, 0.5, 0.3453], ["H", 0.0, 0.8333, 0.3453], ["H", 1.0, 0.3333, 0.3453], ["Ga", 0.9889, 0.4962, 0.9947], ["Ga", 0.1675, 0.8324, 0.0006], ["Ga", 0.0069, 0.0058, 0.0009], ["Ga", 0.1718, 0.3308, 0.9975], ["Ga", 0.3334, 0.6644, 0.0013], ["Ga", 0.3346, 0.1658, 0.0021], ["Ga", 0.5086, 0.5004, 0.9978], ["Ga", 0.6702, 0.834, 0.9976], ["Ga", 0.4995, 0.9976, 0.0062], ["Ga", 0.6645, 0.3292, 0.0049], ["Ga", 0.8362, 0.672, 0.0008], ["Ga", 0.8344, 0.1652, 0.9989], ["N", 0.1622, 0.6607, 0.0123], ["N", 0.3316, 0.9977, 0.0156], ["N", 0.1702, 0.1702, 0.0151], ["N", 0.3374, 0.499, 0.012], ["N", 0.5013, 0.8295, 0.0144], ["N", 0.4988, 0.3333, 0.015], ["N", 0.6675, 0.6682, 0.0139], ["N", 0.8368, 0.0021, 0.0133], ["N", 0.6704, 0.164, 0.0158], ["N", 0.8308, 0.5008, 0.0144], ["N", 0.0052, 0.8373, 0.014], ["N", 0.0031, 0.3345, 0.0105], ["Ga", 0.165, 0.6649, 0.0551], ["Ga", 0.3318, 0.9996, 0.0571], ["Ga", 0.1666, 0.1676, 0.0564], ["Ga", 0.334, 0.4989, 0.055], ["Ga", 0.5009, 0.8314, 0.0564], ["Ga", 0.4992, 0.3342, 0.0566], ["Ga", 0.6664, 0.6668, 0.0554], ["Ga", 0.8333, 0.0002, 0.0554], ["Ga", 0.6686, 0.1668, 0.0574], ["Ga", 0.8344, 0.5014, 0.056], ["Ga", 0.0006, 0.834, 0.0561], ["Ga", 0.0009, 0.3341, 0.0542], ["N", 0.0, 0.5, 0.0698], ["N", 0.1667, 0.8333, 0.0698], ["N", 0.0, 0.0, 0.0698], ["N", 0.1667, 0.3333, 0.0698], ["N", 0.3333, 0.6667, 0.0698], ["N", 0.3333, 0.1667, 0.0698], ["N", 0.5, 0.5, 0.0698], ["N", 0.6667, 0.8333, 0.0698], ["N", 0.5, 0.0, 0.0698], ["N", 0.6667, 0.3333, 0.0698], ["N", 0.8333, 0.6667, 0.0698], ["N", 0.8333, 0.1667, 0.0698], ["Ga", 0.0, 0.5, 0.112], ["Ga", 0.1667, 0.8333, 0.112], ["Ga", 0.0, 0.0, 0.112], ["Ga", 0.1667, 0.3333, 0.112], ["Ga", 0.3333, 0.6667, 0.112], ["Ga", 0.3333, 0.1667, 0.112], ["Ga", 0.5, 0.5, 0.112], ["Ga", 0.6667, 0.8333, 0.112], ["Ga", 0.5, 0.0, 0.112], ["Ga", 0.6667, 0.3333, 0.112], ["Ga", 0.8333, 0.6667, 0.112], ["Ga", 0.8333, 0.1667, 0.112], ["N", 0.1667, 0.6667, 0.1259], ["N", 0.3333, 1.0, 0.1259], ["N", 0.1667, 0.1667, 0.1259], ["N", 0.3333, 0.5, 0.1259], ["N", 0.5, 0.8333, 0.1259], ["N", 0.5, 0.3333, 0.1259], ["N", 0.6667, 0.6667, 0.1259], ["N", 0.8333, 1.0, 0.1259], ["N", 0.6667, 0.1667, 0.1259], ["N", 0.8333, 0.5, 0.1259], ["N", 0.0, 0.8333, 0.1259], ["N", 1.0, 0.3333, 0.1259], ["Ga", 0.1667, 0.6667, 0.1681], ["Ga", 0.3333, 1.0, 0.1681], ["Ga", 0.1667, 0.1667, 0.1681], ["Ga", 0.3333, 0.5, 0.1681], ["Ga", 0.5, 0.8333, 0.1681], ["Ga", 0.5, 0.3333, 0.1681], ["Ga", 0.6667, 0.6667, 0.1681], ["Ga", 0.8333, 1.0, 0.1681], ["Ga", 0.6667, 0.1667, 0.1681], ["Ga", 0.8333, 0.5, 0.1681], ["Ga", 0.0, 0.8333, 0.1681], ["Ga", 1.0, 0.3333, 0.1681], ["N", 0.0, 0.5, 0.1819], ["N", 0.1667, 0.8333, 0.1819], ["N", 0.0, 0.0, 0.1819], ["N", 0.1667, 0.3333, 0.1819], ["N", 0.3333, 0.6667, 0.1819], ["N", 0.3333, 0.1667, 0.1819], ["N", 0.5, 0.5, 0.1819], ["N", 0.6667, 0.8333, 0.1819], ["N", 0.5, 0.0, 0.1819], ["N", 0.6667, 0.3333, 0.1819], ["N", 0.8333, 0.6667, 0.1819], ["N", 0.8333, 0.1667, 0.1819], ["Ga", 0.0, 0.5, 0.2241], ["Ga", 0.1667, 0.8333, 0.2241], ["Ga", 0.0, 0.0, 0.2241], ["Ga", 0.1667, 0.3333, 0.2241], ["Ga", 0.3333, 0.6667, 0.2241], ["Ga", 0.3333, 0.1667, 0.2241], ["Ga", 0.5, 0.5, 0.2241], ["Ga", 0.6667, 0.8333, 0.2241], ["Ga", 0.5, 0.0, 0.2241], ["Ga", 0.6667, 0.3333, 0.2241], ["Ga", 0.8333, 0.6667, 0.2241], ["Ga", 0.8333, 0.1667, 0.2241], ["N", 0.1667, 0.6667, 0.2379], ["N", 0.3333, 1.0, 0.2379], ["N", 0.1667, 0.1667, 0.2379], ["N", 0.3333, 0.5, 0.2379], ["N", 0.5, 0.8333, 0.2379], ["N", 0.5, 0.3333, 0.2379], ["N", 0.6667, 0.6667, 0.2379], ["N", 0.8333, 1.0, 0.2379], ["N", 0.6667, 0.1667, 0.2379], ["N", 0.8333, 0.5, 0.2379], ["N", 0.0, 0.8333, 0.2379], ["N", 1.0, 0.3333, 0.2379], ["H", 0.3333, 1.0, 0.2599], ["H", 0.1667, 0.1667, 0.2599], ["H", 0.3333, 0.5, 0.2599], ["H", 0.5, 0.8333, 0.2599], ["H", 0.6667, 0.6667, 0.2599], ["H", 0.6667, 0.1667, 0.2599], ["H", 0.8333, 0.5, 0.2599], ["H", 0.0, 0.8333, 0.2599], ["H", 1.0, 0.3333, 0.2599], ["O", 0.9223, 0.1431, 0.8661], ["Ta", 0.0083, 0.3294, 0.6675], ["Ta", 0.6364, 0.1478, 0.9434], ["O", 0.1717, 0.1586, 0.8548], ["Dy", 0.781, 0.4876, 0.6836], ["Dy", 0.6178, 0.1095, 0.7729], ["O", 0.8483, 0.6927, 0.9618], ["Dy", 0.4687, 0.5464, 0.7879], ["O", 0.341, 0.1113, 0.9102], ["O", 0.6149, 0.7711, 0.7933], ["O", 0.1883, 0.8686, 0.7398], ["Ta", 0.1554, 0.6716, 0.6714], ["O", 0.2718, 0.3074, 0.9074], ["O", 0.6437, 0.2644, 0.9118], ["O", 0.0574, 0.034, 0.9079], ["O", 0.0079, 0.6376, 0.6934], ["O", 0.7168, 0.3326, 0.7767], ["O", 0.8369, 0.3179, 0.6906], ["O", 0.1698, 0.501, 0.6867], ["O", 0.6558, 0.3232, 0.646], ["Ta", 0.2274, 0.5391, 0.8349], ["O", 0.5321, 0.4976, 0.9581], ["O", 0.3641, 0.7027, 0.8507], ["O", 0.2042, 0.1455, 0.7369], ["O", 0.6873, 0.5838, 0.7868], ["O", 0.5705, 0.0581, 0.6982], ["O", 0.331, 0.6659, 0.6458], ["O", 0.1793, 0.4107, 0.8653], ["O", 0.5216, 0.74, 0.903], ["Dy", 0.8576, 0.86, 0.9355], ["O", 0.8101, 0.875, 0.8881], ["O", 0.4568, 0.1426, 0.745], ["Dy", 0.2133, 0.7238, 0.7713], ["O", 0.0813, 0.5832, 0.8406], ["O", 0.4891, 0.9928, 0.9657], ["O", 0.8719, 0.1976, 0.6424], ["O", 0.7699, 0.1181, 0.7435], ["O", 0.6207, 0.9104, 0.8582], ["Ta", 0.6507, 0.6868, 0.8808], ["O", 0.5029, 0.019, 0.6442], ["Ta", 0.4826, 0.1522, 0.884], ["O", 0.3578, 0.4477, 0.8287], ["O", 0.9001, 0.8653, 0.7727], ["O", 0.741, 0.9523, 0.6889], ["O", 0.2811, 0.7548, 0.9055], ["O", 0.1596, 0.7973, 0.6439], ["O", 0.6916, 0.8501, 0.9593], ["O", 0.7433, 0.6268, 0.9054], ["O", 0.3486, 0.6807, 0.9594], ["O", 0.4687, 0.4962, 0.6436], ["Ta", 0.7525, 0.0934, 0.8472], ["O", 0.4707, 0.5093, 0.8852], ["O", 0.0588, 0.8691, 0.8622], ["Ta", 0.2006, 0.1569, 0.9365], ["O", 0.3624, 0.1761, 0.6426], ["O", 0.4361, 0.8962, 0.7544], ["Ta", 0.992, 0.0087, 0.8673], ["O", 0.9761, 0.1961, 0.6964], ["Ta", 0.798, 0.5168, 0.7672], ["Ta", 0.4909, 0.17, 0.6664], ["O", 0.3205, 0.1466, 0.9631], ["Dy", 0.5176, 0.8513, 0.6717], ["O", 0.4764, 0.6548, 0.6924], ["Dy", 0.033, 0.9356, 0.736], ["Ta", 0.4499, 0.8416, 0.88], ["O", 0.6302, 0.2864, 0.9658], ["O", 0.665, 0.1831, 0.8616], ["Ta", 0.3692, 0.9642, 0.7238], ["O", 0.9058, 0.6937, 0.8164], ["O", 0.7939, 0.1579, 0.9584], ["Ta", 0.3515, 0.5014, 0.6721], ["O", 0.7646, 0.5257, 0.7293], ["O", 0.6633, 0.823, 0.6423], ["O", 0.401, 0.974, 0.8645], ["O", 0.5527, 0.3161, 0.6961], ["O", 0.204, 0.8398, 0.8075], ["O", 0.4537, 0.2745, 0.8617], ["O", 0.2086, 0.3219, 0.958], ["Ta", 0.8284, 0.8493, 0.6651], ["O", 0.0338, 0.0304, 0.9614], ["Ta", 0.068, 0.7502, 0.8347], ["Ta", 0.3158, 0.341, 0.8652], ["O", 0.8962, 0.8345, 0.7002], ["Ta", 0.3437, 0.8325, 0.942], ["Ta", 0.386, 0.2669, 0.7257], ["O", 0.5159, 0.9864, 0.9143], ["Ta", 0.7822, 0.7842, 0.8041], ["O", 0.992, 0.5956, 0.7696], ["O", 0.9752, 0.9814, 0.6444], ["O", 0.2666, 0.5737, 0.7942], ["O", 0.8107, 0.6766, 0.6484], ["O", 0.3358, 0.0743, 0.6948], ["O", 0.4418, 0.4027, 0.7534], ["Dy", 0.7527, 0.493, 0.9402], ["O", 0.0089, 0.4979, 0.6457], ["O", 0.8844, 0.9369, 0.8315], ["O", 0.1987, 0.8329, 0.9602], ["O", 0.6753, 0.671, 0.8426], ["Dy", 0.3886, 0.5157, 0.9309], ["O", 0.3312, 0.3579, 0.6964], ["O", 0.315, 0.806, 0.6952], ["Ta", 0.7762, 0.1277, 0.7048], ["O", 0.1671, 0.3503, 0.6445], ["O", 0.9272, 0.4825, 0.9583], ["O", 0.7442, 0.1069, 0.8084]]}, "definitions": "The barrier for holes is the channel's valence edge less the insulator's, and that for electrons is the insulator's conduction edge less the channel's. By our own rule, the glass's valence edge passes over one filled level for every 20 anions, which in oxides usually puts it 0.2 to 0.7 eV under the highest, and with nitrogen can put it further. Its conduction edge passes over up to as many empty levels that are spread over fewer than ten atoms.", "notes_on_the_results": {"known_limit": "Against 12 measured cases on GaN and SiC, ten of this method's conduction edges were within about 0.8 eV, as often high as low. MgO's was about 3 eV too low, and that of an oxide of Al and Ti 1.5 eV too high. So a change in the barrier for electrons between insulators was no better than predicting none. Where our DFT code holds a lanthanide's 4f shell in the core, it uses pslibrary's PAW files with an added f projector. That projector was set by agreement with VASP, so a repeat in VASP isn't wholly independent. "}, "run_times": ["r²SCAN and HSE06 on the channel's crystal in our DFT code (4 atoms): 11 s on 16 vCPUs (Intel Xeon).", "melt, quench and vibrations of the glass with PET-MAD, 6 runs (96 atoms): 2,187 to 2,338 s each on 4 vCPUs (AMD EPYC).", "r²SCAN relaxation of the glass in our DFT code, 6 runs (96 atoms): 128 to 1,449 s each on 16 vCPUs (AMD EPYC, Intel Xeon).", "levels of the glass in our DFT code, once with HSE06 and twice with dielectric-dependent PBE0, 6 runs (96 atoms): 197 to 603 s each on 16 vCPUs (AMD EPYC, Intel Xeon).", "melt and quench of the insulator on the channel with PET-MAD, 10 runs (273 atoms): 605 to 2,286 s each on 16 vCPUs (AMD EPYC, Intel Xeon).", "r²SCAN relaxation of the stack in our DFT code, 10 runs (363 atoms): 354 to 879 s each on 16 vCPUs (AMD EPYC, Intel Xeon)."]}